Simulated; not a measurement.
{"formula": "Cu2CrTe4", "space_group": "P-42m", "property": "relaxed structure and formation energy", "method": {"name": "r²SCAN+rVV10", "program": "dft", "known_error": "On layered crystals in our tests, it missed measured formation enthalpies by 0.08 eV per atom and volumes by 1.9% on average. Its competing phases and elements may have used any of our builds. Put on one zero, their energies agreed within 0.13 meV per atom in nine of ten, but about one magnetic run in fifty ended in another state."}, "notes": ["A learned potential took the relaxation's first steps, and DFT finished it. No distortion of lower symmetry was looked for, except any that an order of spins or orbitals brings, so the crystal may be unstable against one.", "The values with spin–orbit coupling rest on a further run, with no atom moved and the spins started along c. All the others leave it out.", "The hull is built from a list of measured and predicted phases of these elements, in the same method. Most of those were relaxed by a learned potential and then loosely by DFT, which in a few left the potential's cell as it was.", "In our tests the cohesive energies of 22 transition metals missed by 0.4 eV per atom on average, and a compound carries its elements' errors in proportion.", "The states at the Fermi level are averaged over about 0.1 eV.", "The formation energy is relative to fcc Cu, antiferromagnetic bcc Cr and trigonal Te.", "Our list of phases has no other structure of this formula, so none was compared.", "r²SCAN+rVV10 can give a metal moments that are too large, or that the real one lacks, and can choose the wrong order."], "values": {"formation_energy_eV_per_atom": -0.03, "energy_above_hull_meV_per_atom": 196, "cohesive_energy_eV_per_atom": 3.18, "band_gap_eV": 0.0, "states_at_fermi_level_per_eV_per_atom": 0.45, "unenhanced_sommerfeld_coefficient_mJ_per_K2_per_mol_of_atoms": 1.06, "density_g_per_cm3": 6.21, "volume_Å3_per_atom": 26.36, "magnetic_order": "antiferromagnetic", "kind_of_order_is_decided_in_this_method": true, "net_moment_μB_per_formula_unit": 0.0, "formation_energy_with_spin_orbit_eV_per_atom": -0.029, "band_gap_with_spin_orbit_eV": 0.0, "states_at_fermi_level_with_spin_orbit_per_eV_per_atom": 0.44, "dimensions_of_bonding": 2, "is_polar": false, "nearest_neighbours_Å": {"Cr–Te": 2.52, "Cu–Te": 2.55}, "neighbours": {"Cu": "4 Te at 2.55 Å and 2 Cr at 2.81 Å [CuTe₄ tetrahedron, angles 103 to 114°]", "Cr": "4 Te at 2.52 Å and 4 Cu at 2.81 Å [CrTe₄ tetrahedron, angles 102 to 114°]", "Te": "1 Cr at 2.52 Å and 2 Cu at 2.55 Å"}, "shortest_distances_of_other_pairs_Å": {"Cu–Cu": 3.98}, "lowest_mixture_of_other_formulas": [{"formula": "CuCr2Te4", "space_group": "Fd-3m", "share_of_atoms": 0.5, "formation_energy_eV_per_atom": -0.391, "structure_is_from": "the Materials Project"}, {"formula": "CuTe", "space_group": "Pmmn", "share_of_atoms": 0.429, "formation_energy_eV_per_atom": -0.069, "structure_is_from": "the Materials Project"}, {"formula": "Te", "share_of_atoms": 0.071}], "energy_above_that_mixture_meV_per_atom": 196}, "structure": {"cell": {"a": 5.623, "c": 5.834}, "sites": [["Cu", "2e", 0.5, 0, 0], ["Cr", "1a", 0, 0, 0], ["Te", "4n", 0.2458, 0.2458, 0.2732]], "relaxed_in": "r²SCAN+rVV10", "before_relaxation": {"source": "a guess, made by putting other elements into a structure that a learned potential had relaxed, and scaling its cell", "space_group": "P-42m", "cell": {"a": 5.649, "c": 5.843}, "sites": [["Cu", "2e", 0.5, 0, 0], ["Cr", "1a", 0, 0, 0], ["Te", "4n", 0.2311, 0.2311, 0.2549]]}}, "notes_on_the_results": {"notes": ["Through its 4 Te, Cu shares edges with 2 Cr, and corners with 4 Cu (Cu–Te–Cu 103°). Through its 4 Te, Cr shares edges with 4 Cu.", "The strongest bonds, judged by their lengths, form layers, and the shortest contact between those is Te–Te at 3.83 Å."]}, "run_times": {"relaxation_and_ground_state": ["The learned potential PET-OMat, first guess at the structure, which DFT may not use (7 atoms): 10 s on 4 vCPUs (Intel Xeon).", "r²SCAN+rVV10 single point, 14 runs: from 12 s (7 atoms, 250 k-points, light settings) to 61 s (14 atoms, 48 k-points, spin-polarised, light settings) on 4 vCPUs (Intel Xeon), summing to 5.9 min.", "r²SCAN+rVV10 single point, 8 runs (14 atoms, spin-polarised, light settings): from 8 s (100 k-points) to 19 s (128 k-points) on 16 vCPUs (AMD EPYC), summing to 97 s.", "r²SCAN+rVV10 relaxation, 12 runs (spin-polarised): from 14 s (7 atoms, 200 k-points, 7 steps) to 50 s (7 atoms, 500 k-points, 5 steps) on 16 vCPUs, summing to 6.2 min.", "r²SCAN+rVV10 single point with band energies (14 atoms, 250 k-points, bands at 88 k-points, spin-polarised): 52 s on 16 vCPUs (AMD EPYC).", "r²SCAN+rVV10 single point with density of states (14 atoms, 54 k-points, 432-point k-mesh for the density of states, spin-polarised): 23 s on 16 vCPUs (AMD EPYC).", "r²SCAN+rVV10+SOC single point with density of states (14 atoms, 54 k-points, 432-point k-mesh for the density of states): 32 s on 16 vCPUs (AMD EPYC).", "Together these used 3.0 vCPU-hours."]}}